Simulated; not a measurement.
{"formula": "MnGaICl4", "space_group": "C2/m", "property": "refractive index and optical absorption", "method": {"name": "r²SCAN+U+rVV10 by independent particles, moved to HSE06's gap, without excitons, local fields, phonons or spin–orbit coupling", "program": "dft", "known_error": "We have no test on magnets, and in our tests on 54 other crystals with direct gaps over 1.2 eV, it missed the refractive index measured below the gap by 3% on average."}, "notes": ["In a magnet one shift for all transitions is crude, and those within an ion's own shell, which colour many such crystals, are missing. Local fields would lower the index and the absorption most for light polarised perpendicular to its layers. In our tests on four layered semiconductors, that index less the one within the layers was 0.2 to 0.6 too high, so a large birefringence may be half the real one, and a small one many times too small or of the wrong sign. If p, d or f levels of I form a band edge, spin–orbit coupling mixes them, which can brighten a weak or forbidden transition, though not one that parity forbids, and can shrink the spread between polarisations.", "Spin–orbit coupling, which is left out, narrows the band gap by an estimated 0.11 eV, and may move the onsets by as much.", "The onsets share the error of HSE06's gap. We have no test on such magnets, and in our tests on 44 magnetic insulators of 3d metals HSE06 missed the measured gap by 0.7 eV on average.", "The remaining notes are on the crystal's structure and ground state.", "In our tests on five chlorides and bromides, the gap in r²SCAN with a U was up to 1.5 eV too narrow.", "With spin–orbit coupling a gap in r²SCAN+U+rVV10 is usually too narrow, so it needn't be nearer the real one than the gap without.", "r²SCAN+U+rVV10 can choose the wrong magnetic order, or give one to a crystal that really has none."], "structure": {"cell": {"a": 12.411, "b": 7.097, "c": 10.758, "beta": 116.55}, "sites": [["Mn", "4i", 0.0484, 0, 0.1895], ["Ga", "4i", 0.3762, 0, 0.6359], ["I", "4i", 0.1763, 0, 0.0411], ["Cl", "4i", 0.2771, 0, 0.7537], ["Cl", "4i", 0.2779, 0, 0.4096], ["Cl", "8j", -0.0021, 0.2561, 0.3115]], "relaxed_in": "r²SCAN+U+rVV10 (U = 1.7 eV on Mn)", "starting_structure": "a calculated one from the Alexandria database"}, "values": {"refractive_index_at_long_wavelengths": 1.81, "electronic_permittivity": 3.26, "refractive_index_at_589_nm": 1.85, "refractive_index_at_589_nm_by_polarisation": {"along b": 1.77, "nearly perpendicular to the bc plane": 1.86, "at 8° from c": 1.91}, "birefringence_at_long_wavelengths": 0.123, "birefringence_at_589_nm": 0.144, "abbe_number": 26, "onset_of_direct_absorption_at_1_per_μm_eV": 4.08, "onset_above_band_gap_eV": 0.36, "onset_of_direct_absorption_at_10_per_μm_eV": 4.63, "direct_absorption_at_589_nm_per_μm": 0, "efficiency_of_an_ideal_solar_cell_0.5_μm_thick_by_direct_absorption_percent": 0.0}, "ground_state": {"method": "r²SCAN+U+rVV10", "program": "dft", "energy_above_hull_meV_per_atom": 68, "magnetic_order": "antiferromagnetic"}, "notes_on_the_results": {"notes": ["Every transition is moved up by 0.65 eV, which makes the least direct gap 3.86 eV, as in HSE06. The band gap in HSE06 is 3.72 eV, and without phonons nothing is absorbed between the two.", "The transition across r²SCAN+U+rVV10's least direct gap, at Γ, is weak: its Kane energy 2|p|²/m is 0.10 eV, as a mean over polarisations. The first transition at that point whose mean Kane energy is 1 eV or more lies 0.86 eV higher.", "Some polarisation reaches 1 per μm at 4.01 eV, and at 4.23 eV all of them do, a spread of 0.22 eV. The first polarisation lies nearly perpendicular to the ab plane and the last along a, 81° apart.", "Up to 11 eV, the mean ε₂, smoothed by 0.1 eV, has a peak of 4.6 at 8.8 eV."]}, "run_times": {"this_property": ["HSE06 single point with band energies (14 atoms, 12 k-points, bands at 4 k-points, spin-polarised): 68 s on 16 vCPUs (Intel Xeon).", "r²SCAN+U+rVV10 single point with independent-particle optics (14 atoms, 96 k-points, 158 bands, k·p interpolation between the k-points, spin-polarised): 2.3 min on 16 vCPUs (Intel Xeon).", "r²SCAN+U+rVV10 single point with independent-particle optics (14 atoms, 96 k-points, 1 k-point for the optics, 42 empty bands, spin-polarised): 60 s on 16 vCPUs (AMD EPYC).", "Together these used 71 vCPU-minutes."]}}